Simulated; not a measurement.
{"film": "amorphous ZnSnO₃", "guest": "Ta", "method": "Plane-wave PAW DFT in our DFT code, at Γ, in fixed periodic cells with one added atom of the guest. Many starts were proposed by a learned potential, and r²SCAN found every structure here, with a cutoff of 330 eV, coarse grids and a held total spin. Energies are single points at those structures, with a free spin and the program's search for lower electronic states, in r²SCAN, r²SCAN+rVV10 and PBEsol at 570 eV, and in HSE06 and DD-PBE0 at 510 eV. (The cutoffs are smooth, and the program's warnings quote their upper ends, 10% higher.) Another method may prefer another site, spin or path than r²SCAN's. DD-PBE0 is PBE0 with 1/ε∞ of exact exchange, here 0.24. A full shell with a wide gap was tested for a magnetic state only in r²SCAN. There is no spin–orbit coupling, and no thermal or zero-point term. A cell's highest filled and lowest empty Kohn–Sham levels are given where they lie at the guest, shifted for its images, which can put them outside the gap.", "cells": "The film is modelled by 6 periodic cells, with no surface, which were chosen from 8 for a low energy and a wide gap. First the learned potential PET-MAD-S 1.6 quenched them from the melt at a median rate of about 60 K/ps, with springs to keep hot anions from pairing. r²SCAN, in an earlier build of our DFT code, then aged each by keeping whichever of over 100 local disturbances lowered it, and r²SCAN+rVV10 relaxed it to zero stress. This record uses 2 of them.", "check_against_measurements": "We found no measured energy of solution or charge level to check these against. Ten ions' bonds in silica, two silicate glasses and As₂Se₃ were a mean of 3.7% from those in X-ray absorption, and mostly too long, which missed our mark of 3%. The measured ions have compensating charges nearby, which these lack, and six are in a glass of another composition.", "known_errors": "Cells scatter by a median 0.14 eV, and in 10 trials another seed's first search moved the stablest energy by a mean of 0.15 eV (each about 6% of a typical one), and at worst by 0.65 eV. In cells four times as large, 9 energies at charge +1 moved by a mean of 0.02 eV (about 1%), 16 at +2 by 0.10 eV (2%), and 10 at higher charges by 0.25 eV (5%), and at worst by 0.53 eV. About a tenth of charged sites have a potential that is centred away from the guest, and can be further off. VASP's r²SCAN, at the same structures, differed from 21 energies of solution by a mean of 0.04 eV (1.5%). A search twice as hard found a site over 0.1 eV lower for 16 of 81 charges, and ended that much higher for 3. Real films have rarer and deeper sites, and other defects, than a few small cells do, and their density may differ.", "film_alone": {"atoms_in_a_cell": {"O": 63, "Sn": 21, "Zn": 21}, "density_g_per_cm3": 6.42, "r²SCAN_permittivity_at_Γ_as_a_median_of_three_cells": {"static": 15.03, "optical": 4.12}, "gap_at_Γ_eV": {"r²SCAN": 1.27, "r²SCAN+rVV10": 1.23, "PBEsol": 0.72, "HSE06": 2.41, "DD-PBE0": 3.04}}, "definitions": "An energy of solution is that of moving one atom from its own crystal (bcc Ta, relaxed in each semilocal method on a dense mesh), or from the vacuum, to the lowest site found in a cell. Any electrons go to or from the middle of that method's gap. A real contact sets another Fermi level, and each eV higher adds the charge × 1 eV, so a negative energy needn't mean that the metal dissolves. A charge is the whole cell's, and needn't be the guest's oxidation state. Its images are corrected by Kumagai and Oba's scheme. Charges from 0 to +5 were tried. A learned potential relaxed over 100 starts in a cell, in its voids and its bonds, and at each charge r²SCAN relaxed the lowest few and some others. The guest replaces no atom, so a slow reaction with the film could end lower. A charge has values only if r²SCAN leaves no loose electron, hole or spin in the film in at least half of the cells, though the film's own bonds may take up or give a pair of electrons. A level under 0 or over the gap lies in a band. Two of the film's atoms count as bonded up to 0.33 Å over their covalent radii's sum, unless both are Si, Ge, B or P and they share two or more N, O or C neighbours. A bond is listed as broken or made only if their distance also changes by over 0.5 Å, and a metal's contacts with metals, Si or Ge aren't listed.", "stablest_charge_at_mid-gap": {"r²SCAN": "+5", "r²SCAN+rVV10": "+5", "PBEsol": "+5", "HSE06": "+5", "DD-PBE0": "+5"}, "its_mean_energy_of_solution_eV": {"from_its_crystal": {"r²SCAN": -8.1, "r²SCAN+rVV10": -8.34, "PBEsol": -8.29}, "from_the_free_atom": {"r²SCAN": -16.02, "r²SCAN+rVV10": -16.64, "PBEsol": -17.23, "HSE06": -17.05, "DD-PBE0": -17.14}}, "references'_moments_μB": {"the_free_atom": 3.0}, "methods_agree_on": {"the_sign_from_its_crystal": true, "the_sign_from_the_free_atom": true}, "by_charge": {"+5": {"mean_from_its_crystal_eV": {"r²SCAN": -8.1, "r²SCAN+rVV10": -8.34, "PBEsol": -8.29}, "mean_from_the_free_atom_eV": {"r²SCAN": -16.02, "r²SCAN+rVV10": -16.64, "PBEsol": -17.23, "HSE06": -17.05, "DD-PBE0": -17.14}, "r²SCAN_lowest_sites": {"cell 1": {"from_its_crystal_eV": -7.45, "charge_correction_in_that_eV": 2.7, "film's_bonds_changed": {"broken": {"Zn–O": 6}, "made": {"Zn–O": 6}}, "neighbours_Å": "O 1.86, O 1.87, O 1.93, O 1.95, O 2.12, O 2.64", "guest's_Bader_charge_e": 3.0, "cell's_moment_μB": 0, "atoms_within_3.6_Å_of_the_guest_xyz": "O -1.72 0.06 -0.70; O 0.69 -1.45 -0.96; O 0.92 1.47 -0.85; O 1.23 -0.41 1.45; O -1.13 -1.01 1.48; O -0.83 1.84 1.71; Zn -2.44 -1.81 0.24; Sn 0.36 -1.99 2.46; O 0.37 -0.38 -3.35; O -1.70 -2.60 -1.44; Zn 0.47 2.30 -2.55; O 2.22 2.24 1.53; Sn -0.28 -2.16 -2.77; Sn 2.86 2.10 -0.40"}, "cell 2": {"from_its_crystal_eV": -8.76, "charge_correction_in_that_eV": 2.03, "film's_bonds_changed": {"broken": {"Zn–O": 11, "Sn–O": 6}, "made": {"Sn–O": 4, "Zn–O": 11}}, "neighbours_Å": "O 1.89, O 1.89, O 1.96, O 1.97, O 2.19, O 2.31", "guest's_Bader_charge_e": 3.02, "cell's_moment_μB": 0, "atoms_within_3.6_Å_of_the_guest_xyz": "O -0.64 1.75 -0.30; O 0.88 -1.11 1.25; O 0.64 -0.20 -1.84; O -1.38 -1.33 -0.47; O 1.81 1.16 0.38; O -1.27 0.59 1.83; Zn 2.58 -0.21 1.80; Zn -2.27 2.13 0.81; Zn -2.90 -0.35 -1.41; Zn -0.22 2.94 -1.71; O 1.59 -2.88 -1.19; O 3.44 -0.88 0.06; O -3.22 1.34 -0.69; Sn 2.98 1.62 -1.14; Zn 0.53 -2.76 2.22; Sn 1.10 -1.81 -2.90"}}}}, "charges_with_no_value": {"0": "In r²SCAN an electron lies in the film, away from the guest, in most or all of the cells.", "+1": "In r²SCAN an electron lies in the film, away from the guest, in most or all of the cells.", "+2": "In r²SCAN an electron lies in the film, away from the guest, in most or all of the cells.", "+3": "In r²SCAN an electron lies in the film, away from the guest, in most or all of the cells.", "+4": "In r²SCAN an electron lies in the film, away from the guest, in most or all of the cells."}, "doubts": ["Some of these results are doubtful; see the notes after them."], "notes_on_the_results": {"doubts": ["The search found the cell lower at mid-gap at charge +3 and +4, which has no value."]}, "run_times": ["the guest's starting places, by geometry alone, 2 runs: 6 to 7 s each on 4 vCPUs (AMD EPYC 9755).", "relaxations with a learned potential, and not DFT, 24 runs (106 atoms): 3 to 19 s each on one shared H100.", "relaxations at each charge, in r²SCAN at the searches' cutoff, in our DFT code, 2 runs (106 atoms): 61 to 94 s each on one H100.", "single points in r²SCAN, then r²SCAN+rVV10, then PBEsol, with the search for lower states, in our DFT code, 4 runs (105 to 106 atoms): 123 to 345 s each on 8 vCPUs (AMD EPYC, AMD EPYC 9755).", "single points in HSE06, then DD-PBE0, with the search for lower states, in our DFT code, 2 runs (105 atoms): 32 to 37 s each on one H200.", "relaxations of the film with the guest taken out, in r²SCAN at the searches' cutoff, in our DFT code, 2 runs (105 atoms): 278 to 333 s each on 4 vCPUs (AMD EPYC 9755).", "single points in r²SCAN, with the search for lower states, in our DFT code, 2 runs (105 atoms): 62 to 83 s each on 8 vCPUs (AMD EPYC 9755).", "single points in HSE06, then DD-PBE0, with the search for lower states, in our DFT code, 2 runs (106 atoms): 29 to 38 s each on one H100.", "relaxations at each charge, in r²SCAN at the searches' cutoff, in our DFT code: 4 s on 4 vCPUs (AMD EPYC 9755).", "the free atom in r²SCAN, in our DFT code (1 atoms): 185 s on 8 vCPUs (Intel Xeon).", "the free atom in r²SCAN+rVV10, in our DFT code (1 atoms): 312 s on 8 vCPUs (Intel Xeon).", "the free atom in PBEsol, in our DFT code (1 atoms): 91 s on 8 vCPUs (AMD EPYC).", "the free atom in HSE06, in our DFT code (1 atoms): 146 s on 8 vCPUs (AMD EPYC).", "the free atom in DD-PBE0, in our DFT code (1 atoms): 262 s on 8 vCPUs (Intel Xeon).", "the guest's own crystal, relaxed in r²SCAN, in our DFT code (1 atoms): 25 s on 8 vCPUs (Intel Xeon).", "the guest's own crystal, relaxed in r²SCAN+rVV10, in our DFT code (1 atoms): 25 s on 8 vCPUs (Intel Xeon).", "the guest's own crystal, relaxed in PBEsol, in our DFT code (1 atoms): 19 s on 8 vCPUs (AMD EPYC)."]}